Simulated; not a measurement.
{"formula": "SrMn2(PO4)2", "space_group": "R-3", "property": "magnetic ordering temperature, exchange couplings and magnons", "method": {"name": "r²SCAN+U (U = 1.7 eV on Mn) fit to collinear orders' energies, with a classical Monte Carlo", "program": "The DFT code and UppASD 6.0.2", "known_error": "On oxides and fluorides with a U it was mostly too low, and came within a quarter of the measured ordering temperature for 7 of 9 in our first test but only 1 of 11 in a second, where it gave 0.1 to 2 times the measured one, and it was far too high for a ferromagnetic iodide."}, "notes": ["The couplings are from the energies of collinear orders, with the relaxed crystal held. 11 runs were made, in cells of up to 26 atoms. The k-meshes have 36 to 81 points.", "The magnons are from linear spin-wave theory without anisotropy.", "The Curie–Weiss temperature is much rougher than an ordering temperature, and can have the wrong sign where couplings compete.", "A coupling's neighbours are the number of such pairs that an atom of its first site has, on average.", "With the same couplings, quantum spins S would have mean-field and Curie–Weiss temperatures (S + 1)/S times as large as these classical ones.", "With a U the couplings and magnons may still be too strong. Classical spins order too low, which can hide that in the temperature.", "The remaining notes are on the crystal's structure and ground state.", "In our tests on oxides of divalent Mn or Ni, the gap in r²SCAN with a U was mostly too narrow, by up to 1.8 eV.", "r²SCAN+U can choose the wrong magnetic order, or give one to a crystal that really has none."], "caution": "Some of these results are doubtful; see the notes after them.", "values": {"neel_temperature_K": 110, "mean_field_temperature_K": 285, "curie_weiss_temperature_K": -292, "model_keeps_the_order": true, "magnon_bandwidth_meV": 29, "fastest_magnon_speed_km_per_s": 9.6, "slowest_magnon_speed_km_per_s": 0.44, "mean_spins_with_what_they_induce_μB": {"Mn": 5.0}, "chief_couplings": [{"pair": "Mn–Mn", "distance_Å": 2.91, "neighbours": 3, "spins": "opposed", "J_meV": -23.8}, {"pair": "Mn–Mn", "distance_Å": 4.96, "neighbours": 6, "spins": "parallel", "J_meV": -0.15}, {"pair": "Mn–Mn", "distance_Å": 5.75, "neighbours": 3, "spins": "opposed", "J_meV": -1.1}, {"pair": "Mn–Mn", "distance_Å": 7.25, "neighbours": 3, "spins": "opposed", "J_meV": 0.0}]}, "structure": {"cell": {"a": 4.964, "c": 21.474}, "sites": [["Sr", "3a", 0, 0, 0], ["Mn", "6c", 0, 0, 0.1782], ["P", "6c", 0, 0, 0.4164], ["O", "6c", 0, 0, 0.3463], ["O", "18f", 0.0233, 0.3884, 0.2255]], "relaxed_in": "r²SCAN+U (U = 1.7 eV on Mn)", "starting_structure": "a calculated one from the Open Quantum Materials Database"}, "ground_state": {"method": "r²SCAN+U", "program": "dft", "energy_above_hull_meV_per_atom": 36, "magnetic_order": "antiferromagnetic"}, "notes_on_the_results": {"notes": ["They are fitted to E = −Σ J e·e over pairs of unit vectors, so a positive J favours parallel spins. There are 4 couplings, out to 7.3 Å, which take in those of longer bonds. The fit misses the energies by 0.00 meV per spin, where those energies span 75 meV per spin.", "All of one atom's couplings add up to: Mn +73.8 meV. In such a sum each counts as positive where it favours this order. In the model, parallel spins lie 75 meV per spin above this order, with the structure held.", "In the model this order is stable against every small turn, so no spiral, canting or other order lies lower.", "In one direction its order has next to no stiffness, since its layers or chains are hardly coupled or since couplings cancel, and a lone layer or chain of such spins never quite orders. So the Monte Carlo's figure is only an estimate: the temperature at which the order spreads across the finite sample that was simulated, or across one of its layers. Whether and where the real crystal orders would depend on its anisotropy and on quantum fluctuations, which are left out.", "The remaining notes are on the crystal's structure and ground state.", "The crystal lies 36 meV per atom above another structure of this formula, one from the Materials Project in space group P-1."]}, "run_times": {"this_property": ["r²SCAN+U single point, 2 runs (13 atoms, 81 k-points, spin-polarised): 9 to 11 s each on 4 vCPUs (AMD EPYC).", "r²SCAN+U single point, 9 runs (26 atoms, spin-polarised): from 6 s (49 k-points) to 12 s (36 k-points) on 16 vCPUs (AMD EPYC), summing to 83 s.", "UppASD, classical Heisenberg Monte Carlo temperature scan with the model's ground state and spin waves (2 spins and 15 couplings per cell, supercells of some thousands of spins): 29 s on 16 vCPUs (AMD EPYC).", "Together these used 31 vCPU-minutes."]}}